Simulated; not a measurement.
{"formula": "LaRhZn2", "space_group": "Cmcm", "property": "electric field gradients and quadrupole couplings", "method": {"name": "r²SCAN", "program": "dft", "known_error": "In our tests on 74 crystals, 83 quadrupole couplings of various elements lay typically 10% from the measured ones, and within 25% four times in five, though small ones can be far off."}, "notes": ["The gradients are for atoms at rest. Vzz is the tensor's principal value of largest size. A coupling is the size of eQVzz/h, for the isotope's tabulated quadrupole moment Q (Stone, IAEA, INDC(NDS)-0833, 2021)."], "caution": "Some of these results are doubtful; see the notes after them.", "values": {"sites": {"La": {"Vzz_1e21_V_per_m2": -3.81, "asymmetry": 0.73, "Vzz_axis": "along a", "isotope": "139La", "quadrupole_coupling_size_MHz": 19.0, "highest_NQR_line_MHz": 3.84}, "Rh": {"Vzz_1e21_V_per_m2": 14.8, "asymmetry": 0.52}, "Zn": {"Vzz_1e21_V_per_m2": 2.7, "asymmetry": 0.36, "isotope": "67Zn", "quadrupole_coupling_size_MHz": 7.98, "highest_NQR_line_MHz": 2.33}}}, "structure": {"cell": {"a": 4.146, "b": 9.935, "c": 7.618}, "sites": [["La", "4c", 0, 0.0597, 0.25], ["Rh", "4c", 0, 0.7953, 0.25], ["Zn", "8f", 0, 0.3411, 0.0498]], "relaxed_in": "r²SCAN", "starting_structure": "a calculated one from the Alexandria database"}, "ground_state": {"method": "r²SCAN", "program": "dft", "energy_above_hull_meV_per_atom": 29, "magnetic_order": "none"}, "notes_on_the_results": {"notes": ["At Rh and Zn, a coarser mesh of k-points may change the gradient by up to a quarter, or by 0.04 × 10²¹ V/m² where it is small.", "The remaining notes are on the crystal's structure and ground state.", "The crystal lies 29 meV per atom above another structure of this formula, one from our own calculations in space group Pnma."]}, "run_times": {"this_property": ["r²SCAN single point with electric field gradients, 2 runs (8 atoms): 16 s (2,880 k-points) and 16 s (1,344 k-points) on 16 vCPUs (AMD EPYC)."]}}